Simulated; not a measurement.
{"formula": "CoSn3", "space_group": "P2_1/m", "property": "Bader charges", "method": {"name": "r²SCAN, with Bader's analysis of the density", "program": "our DFT code", "known_error": "In our tests on over 100 crystals, our DFT code's and VASP's mean charges of an element differed by 0.01 e in the median, and by about 0.3 e at most, in perchlorates, where our DFT code's match a calculation with all the electrons."}, "notes": ["Sites are numbered by element in the order of the structure's list, and are given only where an element's atoms differ by 0.05 e or more.", "A Bader charge is not an oxidation state: in a salt it's usually smaller, and in an alloy it also counts how the atoms share the space.", "Our own script averages the atoms' charges, and gives any maximum of the density on a bond between two like atoms of a non-metal or metalloid to those atoms.", "Electrons between the atoms, as in an electride, count as an atom's unless the density has a maximum there.", "The values leave out spin–orbit coupling.", "The remaining notes are on the crystal's structure and ground state.", "r²SCAN puts the magnetic metals Cr, Fe and Co too low in energy beside many of their compounds, so one that has been made can seem unstable, most of all where that element is among its competing phases. r²SCAN puts grey tin, the reference for Sn, about 0.1 eV per atom too far below white tin, the metal (against the real difference in Mehl et al., arXiv:2010.07168). So a metal's formation energy can be about 0.1 eV too high for each Sn atom, as our fit to measured intermetallics also finds, with a wide scatter. That changes its energy above the hull only where elemental Sn is a competing phase.", "r²SCAN can give a metal moments that are too large, or that the real one lacks, and can choose the wrong order."], "structure": {"cell": {"a": 5.253, "b": 4.52, "c": 7.422, "beta": 91.69}, "sites": [["Co", "2e", 0.151, 0.25, 0.0954], ["Sn", "2e", 0.3409, 0.25, 0.4365], ["Sn", "2e", 0.6573, 0.25, 0.0824], ["Sn", "2e", 0.9912, 0.25, 0.7415]], "relaxed_in": "r²SCAN", "starting_structure": "a calculated one from the Alexandria database"}, "values": {"mean_charges_e": {"Co": -0.29, "Sn": 0.1}, "charges_of_unlike_sites_e": {"Sn1": 0.06, "Sn2": 0.14, "Sn3": 0.08}, "mean_basin_volumes_Å3": {"Co": 14.3, "Sn": 24.6}}, "ground_state": {"method": "r²SCAN", "program": "our DFT code", "energy_above_hull_meV_per_atom": 139, "magnetic_order": "ferromagnetic"}, "notes_on_the_results": {"notes": ["The remaining notes are on the crystal's structure and ground state.", "Another structure of this formula, one from the Materials Project in space group I4_1/acd, lies 48 meV per atom below the crystal."]}, "run_times": {"this_property": ["Our DFT code, r²SCAN single point with Bader charges (8 atoms, 576 k-points, spin-polarised): 64 s on 16 vCPUs (AMD EPYC)."]}}